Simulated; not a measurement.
{"formula": "La3Ir8Sn", "space_group": "R3m", "property": "orbital make-up of the electronic states", "method": {"name": "r²SCAN, with Löwdin's projections of the states", "program": "our DFT code", "known_error": "In our tests on 61 crystals, our DFT code and VASP agreed within 0.05 eV on a centre and 1 point on a share nine times in ten, but another choice of orbitals often changes a share by 10 to 60% of itself, and typically moves a centre by 0.1 eV, or by 0.3 for an early metal's d and 0.7 for a metal's p."}, "notes": ["Our DFT code projects the states on free atoms' orbitals, made orthogonal by Löwdin's method, and our own script averages over energy, so counts and shares are approximate.", "A shell's centre is the mean energy of the middle 80% of its filled states, over all its element's atoms, and its marks are the means around their 10% and 90% points. Its count includes its share of the bonds, so a formally empty shell has one too.", "Energies are from the Fermi level, and states are counted down to −12 eV, or −17 for La 5d, Sn 5s and Sn 5p. A shell may have gaps between its marks, so its centre is a mean and needn't be a level. Weight in a distant band can pull a mark far out, and the centre too.", "Densities of states are of both spins, and are converged to about 5%, except beside narrow peaks and in dips. Those at the Fermi level are averaged over about 0.1 eV, so beside a steep edge they take in its tail.", "The rest of the states lies in shells that aren't named, such as most elements' outer s, or in no orbital, as between the atoms. Most metals' empty p shells aren't projected on, so their neighbours' counts and shares take in part of that weight.", "The d shell of La is wide enough to take in part of the neighbours' states, so its weight in the filled states and at the Fermi level can be too high.", "The f shell of La is empty in the free atom, so its count is mixed in from other states, and its weight in the filled states and at the Fermi level depends much on the projection.", "These states are calculated without spin–orbit coupling, which would split Ir 5d and Sn 5p."], "values": {"filled_shells": {"La 5d": {"electrons_per_atom": 2.3, "centre_eV": -3.03, "lower_mark_eV": -6.1, "upper_mark_eV": -0.8}, "La 4f": {"electrons_per_atom": 0.3, "centre_eV": -1.84, "lower_mark_eV": -4.3, "upper_mark_eV": -0.4}, "Ir 5d": {"electrons_per_atom": 7.9, "centre_eV": -2.62, "lower_mark_eV": -4.9, "upper_mark_eV": -0.5}, "Sn 5s": {"electrons_per_atom": 1.5, "centre_eV": -7.07, "lower_mark_eV": -9.0, "upper_mark_eV": -0.8}, "Sn 5p": {"electrons_per_atom": 2.3, "centre_eV": -4.03, "lower_mark_eV": -7.6, "upper_mark_eV": -1.4}}, "states_at_the_fermi_level_per_eV_per_atom": 0.97, "mean_states_per_eV_per_atom_in_ranges_from_the_fermi_level": {"−1.5 to 0 eV": 1.26, "−0.3 to 0 eV": 1.37, "0 to 0.3 eV": 0.49, "0 to 1.5 eV": 0.52}, "shares_at_the_fermi_level_percent": {"Ir 5d": 82, "La 5d": 9, "Sn 5p": 2, "La 4f": 2, "Sn 5s": 1, "the rest": 5}, "states_at_the_fermi_level_per_eV_per_atom_of_its_element": {"La 5d": 0.33, "La 4f": 0.061, "Ir 5d": 1.2, "Sn 5s": 0.074, "Sn 5p": 0.19}}, "structure": {"cell": {"a": 5.434, "c": 26.398}, "sites": [["La", "3a", 0, 0, 0], ["La", "3a", 0, 0, 0.1274], ["La", "3a", 0, 0, 0.5081], ["Ir", "3a", 0, 0, 0.3133], ["Ir", "3a", 0, 0, 0.8139], ["Ir", "9b", 0.166, 0.834, 0.8987], ["Ir", "9b", 0.1672, 0.8328, 0.3969], ["Sn", "3a", 0, 0, 0.6343]], "relaxed_in": "r²SCAN", "starting_structure": "a calculated one from the Alexandria database"}, "ground_state": {"method": "r²SCAN", "program": "our DFT code", "energy_above_hull_meV_per_atom": 83, "magnetic_order": "none"}, "notes_on_the_results": {"notes": ["Within 1.5 eV of the Fermi level the density of states, per eV and atom and averaged over about 0.1 eV, is highest (2.00) at −0.85 eV. It stays above half of that from −1.23 to −0.53 eV. Within 1.5 eV of the Fermi level it is lowest (0.26) at +1.40 eV."]}, "run_times": {"this_property": ["Our DFT code, r²SCAN single point with density of states (12 atoms, 8×8×8 k-mesh, 14×14×14 k-mesh for the density of states): 2.0 min on 16 vCPUs (Intel Xeon)."]}}